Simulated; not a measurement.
{"formula": "YPdZnGe2", "space_group": "I-4m2", "property": "relaxed structure and formation energy", "method": {"name": "r²SCAN", "program": "dft", "known_error": "On alloys and other crystals with few anions or none in our tests, it missed measured formation enthalpies by 0.05 eV per atom and volumes by 1.5% on average. Its competing phases and elements may have used one too. Put on one zero, their energies agreed within 0.13 meV per atom in nine of ten, but about one magnetic run in fifty ended in another state."}, "notes": ["A learned potential took the relaxation's first steps, and DFT finished it. No distortion of lower symmetry was looked for, except any that an order of spins or orbitals brings, so the crystal may be unstable against one.", "The hull is built from a list of measured and predicted phases of these elements, in the same method. Most of those were relaxed by a learned potential and then loosely by DFT, which in a few left the potential's cell as it was.", "In our tests the cohesive energies of 22 transition metals missed by 0.4 eV per atom on average, and a compound carries its elements' errors in proportion.", "The states at the Fermi level are averaged over about 0.1 eV.", "Our list of phases has no other structure of this formula, so none was compared."], "values": {"formation_energy_eV_per_atom": -0.69, "energy_above_hull_meV_per_atom": 0, "cohesive_energy_eV_per_atom": 4.18, "band_gap_eV": 0.0, "states_at_fermi_level_per_eV_per_atom": 0.2, "unenhanced_sommerfeld_coefficient_mJ_per_K2_per_mol_of_atoms": 0.46, "density_g_per_cm3": 7.5, "volume_Å3_per_atom": 17.97, "magnetic_order": "none", "dimensions_of_bonding": 3, "is_polar": false, "nearest_neighbours_Å": {"Ge–Ge": 2.43, "Pd–Ge": 2.52, "Zn–Ge": 2.52, "Y–Ge": 3.14}, "neighbours": {"Y": "8 Ge at 3.14 Å, 4 Pd at 3.37 Å and 4 Zn at 3.37 Å", "Pd": "4 Ge at 2.52 Å, 4 Zn at 2.89 Å and 4 Y at 3.37 Å", "Zn": "4 Ge at 2.52 Å, 4 Pd at 2.89 Å and 4 Y at 3.37 Å", "Ge": "1 Ge at 2.43 Å, 2 Pd at 2.52 Å, 2 Zn at 2.52 Å and 4 Y at 3.14 Å"}, "lowest_mixture_of_other_formulas": [{"formula": "Y2PdGe6", "space_group": "Cmce", "share_of_atoms": 0.35, "formation_energy_eV_per_atom": -0.611, "structure_is_by_analogy": true}, {"formula": "Y4Zn5Ge6", "space_group": "Cmc2_1", "share_of_atoms": 0.25, "formation_energy_eV_per_atom": -0.639, "structure_is_from": "the Materials Project"}, {"formula": "PdZn", "space_group": "P4/mmm", "share_of_atoms": 0.233, "formation_energy_eV_per_atom": -0.596, "structure_is_from": "the Materials Project"}, {"formula": "Y5Pd4Ge6", "space_group": "Immm", "share_of_atoms": 0.167, "formation_energy_eV_per_atom": -1.002, "structure_is_by_analogy": true}], "energy_above_that_mixture_meV_per_atom": -11}, "structure": {"cell": {"a": 4.091, "c": 10.735}, "sites": [["Y", "2a", 0, 0, 0], ["Pd", "2c", 0, 0.5, 0.25], ["Zn", "2d", 0, 0.5, 0.75], ["Ge", "4e", 0, 0, 0.387]], "relaxed_in": "r²SCAN", "before_relaxation": {"source": "a calculated one from the Alexandria database", "space_group": "I-4m2", "cell": {"a": 4.122, "c": 10.828}, "sites": [["Y", "2a", 0, 0, 0], ["Pd", "2c", 0, 0.5, 0.25], ["Zn", "2d", 0, 0.5, 0.75], ["Ge", "4e", 0, 0, 0.3868]]}}, "notes_on_the_results": {"notes": ["The formation energy is relative to hcp Y (ferromagnetic in r²SCAN, unlike the real metal; the moments lower that metal by about 40 meV per Y atom), fcc Pd (ferromagnetic in r²SCAN, unlike the real metal; the moments lower that metal by about 10 meV per Pd atom), hcp Zn and diamond Ge.", "No lower state came from starting with parallel spins."]}, "run_times": {"relaxation_and_ground_state": ["The learned potential PET-MAD, first guess at the structure, which DFT may not use (5 atoms): 11 s on 4 vCPUs (Intel Xeon).", "r²SCAN single point, 5 runs (5 atoms): from 7 s (400 k-points, light settings) to 12 s (972 k-points) on 4 vCPUs (AMD EPYC), summing to 52 s.", "r²SCAN relaxation (5 atoms, 512 k-points, 4 steps): 20 s on 4 vCPUs (AMD EPYC).", "r²SCAN single point with band energies (5 atoms, 512 k-points, bands at 210 k-points): 22 s on 4 vCPUs (AMD EPYC).", "Together these used 7.0 vCPU-minutes."]}}